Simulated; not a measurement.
{"formula": "Ca4Al3CrSiBO14", "space_group": "P1", "property": "electronic permittivity and Born charges", "method": {"name": "HSE06 perturbation theory, with the ions held, on the structure from r²SCAN+U (U = 1 eV on Cr), in its magnetic order", "program": "dft", "known_error": "In our tests of HSE06 on 15 magnetic insulators, beside four in which it gave no value or didn't finish, the electronic permittivity was typically 6% from the measured one, and no crystal's mean error was much over 10%, except in two compounds of Eu, whose values were 20 and 51% too high."}, "notes": ["The indices and the reflectance, at normal incidence, hold well below the gap and above the vibrations, and the polarisability is by Clausius and Mossotti's relation. A single permittivity is a mean over directions, and the single index and the reflectance follow from the mean electronic permittivity. The principal indices are listed lowest first, and the birefringence is their spread.", "Tensors have x along a and y in the plane of a and b, and a Born tensor is that of the atom at its site's listed position, with a row for each direction of the field. An element's sites are numbered in the structure's order.", "The structure's stability wasn't tested in HSE06.", "The remaining notes are on the crystal's structure and ground state.", "In our tests on oxides, the gap in r²SCAN with a U missed measured ones by 0.5 eV on average, and was about as often too wide as too narrow.", "r²SCAN+U can choose the wrong magnetic order, or give one to a crystal that really has none."], "caution": "The crystal's structure or ground state is in some doubt; see the notes after the results.", "structure": {"cell": {"a": 4.993, "b": 7.606, "c": 7.633, "alpha": 89.37, "beta": 88.82, "gamma": 90.07}, "sites": [["Ca", "1a", 0, 0, 0], ["Ca", "1a", -0.001, 0.823, 0.5316], ["Ca", "1a", 0.0293, 0.5119, 0.8642], ["Ca", "1a", 0.9873, 0.3229, 0.3255], ["Al", "1a", 0.4678, 0.2997, 0.0371], ["Al", "1a", 0.5032, 0.1399, 0.683], ["Al", "1a", 0.509, 0.6645, 0.1741], ["Cr", "1a", 0.5453, 0.5169, 0.5474], ["Si", "1a", 0.4488, 0.0108, 0.3258], ["B", "1a", 0.5637, 0.8014, 0.8301], ["O", "1a", 0.2056, 0.5199, 0.5446], ["O", "1a", 0.2804, 0.8043, 0.8314], ["O", "1a", 0.3072, 0.492, 0.1086], ["O", "1a", 0.3021, 0.0642, 0.512], ["O", "1a", 0.3105, 0.2431, 0.8431], ["O", "1a", 0.308, 0.8237, 0.2784], ["O", "1a", 0.3219, 0.1471, 0.1849], ["O", "1a", 0.6854, 0.6574, 0.7069], ["O", "1a", 0.6962, 0.7568, 0.9997], ["O", "1a", 0.7013, 0.9667, 0.7616], ["O", "1a", 0.7008, 0.3077, 0.5795], ["O", "1a", 0.716, 0.5866, 0.3465], ["O", "1a", 0.7687, 0.0105, 0.3266], ["O", "1a", 0.8097, 0.2994, 0.0411]], "relaxed_in": "r²SCAN+U (U = 1 eV on Cr)", "starting_structure": "a calculated one from the Materials Project"}, "values": {"electronic_permittivity": 2.96, "refractive_index": 1.72, "principal_refractive_indices": [1.712, 1.726, 1.728], "birefringence": 0.016, "reflectance_below_the_gap": 0.07, "electronic_polarisability_Å3_per_formula_unit": 27.4, "electronic_permittivity_tensor": [[2.98, 0, 0], [0, 2.96, 0.03], [0, 0.03, 2.95]], "born_charges_e": [{"site": "Ca1", "mean": 2.46, "tensor": [[2.54, 0.08, 0], [0.11, 2.5, 0.24], [0.07, 0.27, 2.34]]}, {"site": "Ca2", "mean": 2.43, "tensor": [[2.72, -0.16, -0.07], [0.14, 2.42, -0.24], [-0.09, -0.19, 2.15]]}, {"site": "Ca3", "mean": 2.41, "tensor": [[2.59, -0.06, -0.16], [-0.04, 2.22, -0.24], [0.13, -0.34, 2.41]]}, {"site": "Ca4", "mean": 2.43, "tensor": [[2.61, 0.09, 0.03], [-0.13, 2.24, 0.32], [-0.16, 0.3, 2.43]]}, {"site": "Al1", "mean": 2.42, "tensor": [[2.43, -0.02, 0], [0.03, 2.35, -0.02], [0.02, 0.03, 2.48]]}, {"site": "Al2", "mean": 2.72, "tensor": [[1.98, -0.07, 0.06], [0.26, 3.31, -0.27], [-0.04, 0.03, 2.86]]}, {"site": "Al3", "mean": 2.72, "tensor": [[2.01, 0.04, 0.01], [-0.14, 2.85, 0.04], [0.25, -0.18, 3.3]]}, {"site": "Cr", "mean": 3.36, "tensor": [[3.99, -0.03, 0.02], [-0.08, 3.07, 0.02], [0, 0.01, 3.01]]}, {"site": "Si", "mean": 2.93, "tensor": [[2.88, -0.06, 0.03], [0.03, 3.04, 0.05], [0.02, -0.05, 2.89]]}, {"site": "B", "mean": 2.54, "tensor": [[2.34, 0.08, 0.05], [-0.18, 2.66, 0.13], [-0.17, 0.28, 2.62]]}, {"site": "O1", "mean": -1.87, "tensor": [[-3.17, 0.11, -0.02], [0.09, -1.18, -0.02], [-0.06, -0.06, -1.26]]}, {"site": "O2", "mean": -1.91, "tensor": [[-2.42, 0.06, 0.08], [0.11, -1.72, -0.08], [0.12, -0.07, -1.59]]}, {"site": "O3", "mean": -1.85, "tensor": [[-1.71, -0.12, -0.14], [-0.05, -1.98, -0.16], [-0.16, -0.12, -1.86]]}, {"site": "O4", "mean": -1.8, "tensor": [[-1.58, -0.14, -0.01], [-0.2, -1.71, -0.23], [0.08, -0.23, -2.13]]}, {"site": "O5", "mean": -1.83, "tensor": [[-1.59, 0.05, 0.14], [0.05, -1.83, -0.07], [0.08, -0.21, -2.06]]}, {"site": "O6", "mean": -1.79, "tensor": [[-1.52, 0.04, 0.1], [-0.06, -2.2, -0.29], [0.1, -0.16, -1.65]]}, {"site": "O7", "mean": -1.87, "tensor": [[-1.71, 0.11, -0.1], [0.11, -1.95, 0.5], [-0.11, 0.5, -1.96]]}, {"site": "O8", "mean": -2.04, "tensor": [[-1.7, -0.18, -0.21], [-0.15, -2.22, -0.89], [-0.2, -0.93, -2.2]]}, {"site": "O9", "mean": -1.95, "tensor": [[-1.62, -0.1, -0.13], [-0.05, -1.69, 0.11], [-0.17, 0.29, -2.56]]}, {"site": "O10", "mean": -1.94, "tensor": [[-1.66, -0.08, -0.02], [-0.14, -2.47, 0.34], [0, 0.13, -1.7]]}, {"site": "O11", "mean": -1.91, "tensor": [[-1.55, 0.36, 0.14], [0.23, -2.66, 0.37], [0.2, 0.21, -1.52]]}, {"site": "O12", "mean": -1.91, "tensor": [[-1.65, 0, 0.26], [0.08, -1.56, 0.27], [0.16, 0.34, -2.54]]}, {"site": "O13", "mean": -1.8, "tensor": [[-2.14, 0, -0.02], [0, -1.69, 0.06], [-0.04, 0.14, -1.58]]}, {"site": "O14", "mean": -1.93, "tensor": [[-2.09, -0.01, -0.04], [-0.03, -1.82, 0.08], [-0.03, 0.03, -1.9]]}]}, "ground_state": {"method": "r²SCAN+U", "program": "dft", "energy_above_hull_meV_per_atom": 42, "magnetic_order": "ferromagnetic", "kind_of_order_is_decided_in_this_method": false}, "notes_on_the_results": {"notes": ["The remaining notes are on the crystal's structure and ground state.", "The magnetic order is undecided, since the lowest states are too close to rank with confidence.", "The gap depends on the order: in r²SCAN+U and on the same k-points, another state, with opposed spins and no net moment, has a gap that is 0.16 eV wider."]}, "run_times": {"this_property": ["HSE06 single point (24 atoms, 18 k-points, spin-polarised): 4.7 min on 16 vCPUs (AMD EPYC).", "HSE06 DFPT permittivity and Born charges with their ground state (24 atoms, 18 k-points, further k-points of its own for the field's response, spin-polarised): 3.0 min on 32 vCPUs (AMD EPYC).", "Together these used 2.9 vCPU-hours."]}}